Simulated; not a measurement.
{"formula": "Cu2CdSiS4", "space_group": "Pmn2_1", "property": "band gap", "method": {"name": "HSE06, without phonons or spin–orbit coupling, but for the values that name the coupling", "program": "dft", "known_error": "In our tests on 80 compounds of Cu or Ag, HSE06 missed the measured gap by 0.35 eV on average, and was usually too narrow."}, "values": {"band_gap_eV": 2.34, "gap_type": "direct", "valence_top_at": "Γ", "conduction_bottom_at": "Γ", "least_direct_gap_eV": 2.34, "band_gap_with_spin_orbit_eV": 2.33}, "measured": ["The measured optical gap is 2.52 eV, at an unstated temperature, by diffuse reflectance spectroscopy, taken here to be of the form with space group Pmn2_1 (Treece et al., Acta Crystallographica Section C Structural Chemistry, 2023).", "A measured optical gap includes the effect of vibrations, which usually narrow it, by as much as 1 eV in the widest gaps. The exciton's binding lowers it too, and only some calculations include that. It can lie above a calculated one where the gap is indirect or forbidden, or where it is read from a Tauc plot, which depends on the kind of transition that is assumed.", "Measured: band gap 2.45 eV (orthorhombic)."], "structure": {"cell": {"a": 7.61, "b": 6.439, "c": 6.241}, "sites": [["Cu", "4b", 0.2485, 0.1752, 0], ["Cd", "2a", 0, 0.3469, 0.4969], ["Si", "2a", 0, 0.6809, 0.9934], ["S", "2a", 0, 0.3589, 0.9041], ["S", "2a", 0, 0.7086, 0.3359], ["S", "4b", 0.2238, 0.8405, 0.8653]], "relaxed_in": "r²SCAN", "starting_structure": "a calculated one from the Materials Project"}, "ground_state": {"method": "r²SCAN", "program": "dft", "energy_above_hull_meV_per_atom": 0, "band_gap_eV": 1.44, "magnetic_order": "none"}, "notes_on_the_results": {"notes": ["The gap with spin–orbit coupling is HSE06's, less the 0.01 eV that the coupling takes from the gap in r²SCAN on this structure."]}, "run_times": {"this_property": ["HSE06 single point with band energies (16 atoms, 54 k-points, bands at 1 k-point): 2.1 min on 16 vCPUs (AMD EPYC).", "r²SCAN+SOC single point with band energies (16 atoms, 36 k-points, with a search for the band edges): 9.2 min on 16 vCPUs (AMD EPYC).", "Together these used 3.0 vCPU-hours.", "Of these, the runs added for a study of the band edges with spin–orbit coupling used 2.4 vCPU-hours."]}}